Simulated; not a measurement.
{"formula": "Ba2SrPbS4", "space_group": "Imma", "property": "refractive index and optical absorption", "method": {"name": "r²SCAN with spin–orbit coupling, by independent particles, with the shift that would give HSE06's gap without the coupling, and without excitons, local fields or phonons", "program": "dft", "known_error": "In our tests it missed 15 measured gaps of compounds of Tl, Pb or Bi by 0.4 eV on average, mostly too low, and eight refractive indices were 4% too high."}, "notes": ["Each transition is smeared by 0.1 eV, which limits how well an onset is placed.", "The onsets share the error of HSE06's gap. In our tests on 150 semiconductors to which it gave 1 to 4 eV, HSE06 missed the measured gap by 0.3 eV on average, and was up to about 1 eV too narrow in ionic ones.", "The remaining notes are on the crystal's structure and ground state.", "The gap in r²SCAN+rVV10 is typically 20 to 30% too narrow, by our tests."], "values": {"refractive_index_at_long_wavelengths": 2.39, "electronic_permittivity": 5.69, "refractive_index_at_589_nm": 2.57, "refractive_index_at_589_nm_by_polarisation": {"along a": 2.55, "along b": 2.6, "along c": 2.56}, "birefringence_at_long_wavelengths": 0.028, "birefringence_at_589_nm": 0.045, "abbe_number": 8.9, "onset_of_direct_absorption_at_1_per_μm_eV": 2.87, "onset_above_band_gap_eV": 0.04, "onset_of_direct_absorption_at_10_per_μm_eV": 3.3, "direct_absorption_at_589_nm_per_μm": 0, "efficiency_of_an_ideal_solar_cell_0.5_μm_thick_by_direct_absorption_percent": 6.0}, "structure": {"cell": {"a": 8.735, "b": 8.765, "c": 12.369}, "sites": [["Ba", "4a", 0, 0, 0], ["Ba", "4c", 0.25, 0.25, 0.25], ["Sr", "4d", 0.25, 0.25, 0.75], ["Pb", "4b", 0, 0, 0.5], ["S", "8h", 0, 0.0098, 0.7459], ["S", "8i", 0.2422, 0.25, 0.505]], "relaxed_in": "r²SCAN+rVV10", "starting_structure": "a calculated one from the Alexandria database"}, "ground_state": {"method": "r²SCAN+rVV10", "program": "dft", "energy_above_hull_meV_per_atom": 18, "magnetic_order": "none"}, "notes_on_the_results": {"notes": ["Every transition is moved up by 0.37 eV, which without the coupling would make the least direct gap 3.20 eV, as in HSE06. The coupling narrows r²SCAN's least direct gap by 0.38 eV, to 2.46 eV, which the shift makes 2.83 eV. The band gap is taken as 2.83 eV too, since the change in r²SCAN's would leave the one in HSE06 at 2.88 eV, above that direct gap.", "Some polarisation reaches 1 per μm at 2.85 eV, and at 3.02 eV all of them do, a spread of 0.17 eV. By axis, it is first reached at 2.85 eV along a, 2.85 eV along b and 3.02 eV along c.", "Up to 10 eV, the mean ε₂, smoothed by 0.1 eV, has peaks of 7.3 at 4.2 eV and 7.9 at 5.5 eV.", "Sunlight (AM1.5G) offers 2.9 mA/cm² above the band gap of 2.83 eV, of which a film 500 nm thick on a mirror, with no reflection at its front, absorbs 2.6. With only the radiative loss of a perfect absorber with that gap, a film's efficiency would be 6.0%.", "Without the coupling, by the same functional and shift, absorption would reach 1 per μm at 3.31 eV, which is 0.41 eV above its band gap of 2.90 eV; the spread between polarisations would be 0.30 eV; the index at 589 nm would be 2.50; the Abbe number would be 11.9; a film's efficiency would be 2.0%."]}, "run_times": {"this_property": ["r²SCAN single point, 2 runs (16 atoms): 12 s (3×3×3 k-mesh) and 15 s (72 k-points) on 4 vCPUs (Intel Xeon).", "r²SCAN single point with band energies, 2 runs (16 atoms, 3×3×3 k-mesh): 8 s (bands at 56 k-points) and 15 s (bands at 37 k-points) on 16 vCPUs.", "HSE06 single point with band energies (16 atoms, 3×3×3 k-mesh, bands at 6 k-points): 35 s on 16 vCPUs (Intel Xeon).", "r²SCAN+SOC single point with band energies (16 atoms, 3×3×3 k-mesh, with a search for the band edges over many further k-points): 21 s on 16 vCPUs (Intel Xeon).", "r²SCAN+SOC single point with independent-particle optics (16 atoms, 48 k-points, 1,296-point k-mesh for the optics, 364 bands): 22 min on 16 vCPUs (Intel Xeon).", "r²SCAN single point with independent-particle optics (16 atoms, 48 k-points, 1,296-point k-mesh for the optics, 182 bands): 97 s on 16 vCPUs (Intel Xeon).", "r²SCAN single point with independent-particle optics (16 atoms, 48 k-points, 182 bands, k·p interpolation between the k-points): 1.9 min on 4 vCPUs (Intel Xeon).", "Together these used 6.7 vCPU-hours."]}}